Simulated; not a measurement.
{"formula": "ScZr2Rh", "space_group": "Immm", "property": "Bader charges", "method": {"name": "r²SCAN, with Bader's analysis of the density", "program": "our DFT code", "known_error": "In our tests on over 100 crystals, our DFT code's and VASP's mean charges of an element differed by 0.01 e in the median, and by about 0.3 e at most, in perchlorates, where our DFT code's match a calculation with all the electrons."}, "notes": ["A Bader charge is not an oxidation state: in a salt it's usually smaller, and in an alloy it also counts how the atoms share the space.", "Our own script averages the atoms' charges, and gives any maximum of the density on a bond between two like atoms of a non-metal or metalloid to those atoms.", "Electrons between the atoms, as in an electride, count as an atom's unless the density has a maximum there."], "values": {"mean_charges_e": {"Sc": 1.42, "Zr": 0.45, "Rh": -2.31}, "mean_basin_volumes_Å3": {"Sc": 12.4, "Zr": 20.2, "Rh": 28.6}}, "structure": {"cell": {"a": 3.39, "b": 4.874, "c": 9.846}, "sites": [["Sc", "2a", 0, 0, 0], ["Zr", "4j", 0.5, 0, 0.2836], ["Rh", "2c", 0.5, 0.5, 0]], "relaxed_in": "r²SCAN", "starting_structure": "a calculated one from the Alexandria database"}, "ground_state": {"method": "r²SCAN", "program": "our DFT code", "energy_above_hull_meV_per_atom": 80, "magnetic_order": "none"}, "run_times": {"this_property": ["Our DFT code, r²SCAN single point with Bader charges (4 atoms, 2,560 k-points): 37 s on 4 vCPUs (Intel Xeon)."]}}